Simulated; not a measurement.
{"formula": "Rb4CuAuP2", "space_group": "C2/m", "property": "effective masses", "method": {"name": "r²SCAN+rVV10 without spin–orbit coupling or phonons, as the bare bands' conductivity masses, averaged over each edge's carriers at 300 K", "program": "The DFT code and BoltzTraP2 26.3.1", "known_error": "In our tests against HSE06 with spin–orbit coupling, r²SCAN's mean masses were 8% off for the electrons of 12 semiconductors and 13% off for the holes of nine, which were mostly too light."}, "notes": ["A carrier's mass is the harmonic mean over directions.", "The distance to the next band is the least at one k-point, among the states within 0.1 eV of the edge.", "A density-of-states mass gives the effective density of states at 300 K, and can lie under the conductivity mass where a band isn't parabolic.", "Spin–orbit coupling on its heavy atoms can change the masses markedly.", "The remaining notes are on the crystal's structure and ground state.", "The gap in r²SCAN+rVV10 is typically 20 to 30% too narrow, by our tests."], "structure": {"cell": {"a": 7.585, "b": 10.232, "c": 6.008, "beta": 91.18}, "sites": [["Rb", "8j", 0.144, 0.3304, 0.2523], ["Cu", "2a", 0, 0, 0], ["Au", "2c", 0, 0, 0.5], ["P", "4i", 0.2322, 0, 0.2336]], "relaxed_in": "r²SCAN+rVV10", "starting_structure": "a calculated one from the Open Quantum Materials Database"}, "values": {"electron_mass_mₑ": 0.4, "electron_masses_by_direction_mₑ": {"at 7° from c": 0.24, "along b": 0.6, "at 7° from the normal to the bc plane": 0.65}, "electron_density_of_states_mass_mₑ": 0.44, "effective_density_of_conduction_states_at_300_K_per_cm3": 7.2e+18, "conduction_bottom_at": "Γ", "distance_to_the_next_conduction_band_eV": 0.57, "hole_mass_mₑ": 2.5, "hole_masses_by_direction_mₑ": {"at 9° from a": 2.3, "along b": 2.4, "at 9° from the normal to the ab plane": 2.9}, "hole_density_of_states_mass_mₑ": 2.1, "effective_density_of_valence_states_at_300_K_per_cm3": 7.7e+19, "valence_top_at": "Γ", "distance_to_the_next_valence_band_eV": 0.46}, "ground_state": {"method": "r²SCAN+rVV10", "program": "dft", "energy_above_hull_meV_per_atom": 0, "magnetic_order": "none"}, "run_times": {"this_property": ["r²SCAN+rVV10 single point with band energies, 2 runs (8 atoms, 36 k-points): 15 s (bands at 50 k-points) and 17 s (bands at 72 k-points) on 4 vCPUs (Intel Xeon).", "r²SCAN+rVV10 single point with band energies, 4 runs (8 atoms, 36 k-points): from 7 s (bands at 288 k-points) to 25 s (bands at 320 k-points) on 16 vCPUs, summing to 52 s.", "BoltzTraP2, band interpolation and Boltzmann transport (8 atoms, 2 bands, 611 irreducible k-points): 26 s on 4 vCPUs (Intel Xeon).", "Together these used 18 vCPU-minutes."]}}